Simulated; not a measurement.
{"formula": "K2Ag2TeSe4", "space_group": "C2/m", "property": "plasma frequency and Fermi velocity", "method": {"name": "r²SCAN+rVV10", "program": "The DFT code and BoltzTraP2 26.3.1", "known_error": "In our tests on 28 metals, its plasma frequencies missed the measured ones by 13% in the median and were mostly too high, most of all in the magnets Fe and FeSn, at 1.7 and 2.6 times the measured."}, "notes": ["BoltzTraP2 interpolated the bands from 770 irreducible k-points. The sums over the Fermi surface are at 300 K, without spin–orbit coupling. The plasma frequency is Drude's, unscreened. All electrons are taken to have one mean free path λ, which isn't calculated. Correlations that make electrons heavier are left out.", "The remaining notes are on the crystal's structure and ground state.", "r²SCAN+rVV10 puts Cu's and Ag's filled d levels too high, so such a compound's gap is typically 0.6 to 1.1 eV too narrow, and can close."], "caution": "Some of these results are doubtful; see the notes after them.", "structure": {"cell": {"a": 15.723, "b": 4.18, "c": 7.746, "beta": 111.7}, "sites": [["K", "4i", 0.1392, 0, 0.573], ["Ag", "4i", 0.3121, 0, 0.02], ["Te", "2a", 0, 0, 0], ["Se", "4i", 0.1918, 0, 0.2041], ["Se", "4i", 0.4895, 0, 0.2443]], "relaxed_in": "r²SCAN+rVV10", "starting_structure": "a calculated one from the Alexandria database"}, "values": {"plasma_frequency_eV": 0.75, "rms_fermi_velocity_1e5_m_per_s": 2.34, "resistivity_times_mean_free_path_1e-16_ohm_m2": 241, "lowest_plasma_frequency_eV": 0.21, "highest_plasma_frequency_eV": 1.14, "resistivity_times_mean_free_path_along_best_axis_1e-16_ohm_m2": 109, "resistivity_times_mean_free_path_along_worst_axis_1e-16_ohm_m2": null}, "ground_state": {"method": "r²SCAN+rVV10", "program": "dft", "energy_above_hull_meV_per_atom": 43, "magnetic_order": "none"}, "notes_on_the_results": {"notes": ["The plasma frequency is 1.14 eV along b, 0.60 at 2° from c and 0.21 at 2° from the normal to the bc plane, with a root mean square of 0.75. On their own k-mesh, these sums have 0.10 states per eV and atom at the Fermi level.", "The resistivity times λ is 109 × 10⁻¹⁶ Ω m² along b, 382 at 4° from c and 1500 at 4° from the normal to the bc plane, with a harmonic mean of 241. A product of over 999 isn't given as a value, since it is only rough, and the k-mesh's noise can make it far too low.", "In this method it has few carriers, whose number rests on a slight overlap of the bands, so these figures are only rough.", "The remaining notes are on the crystal's structure and ground state.", "Spin–orbit coupling takes the ground state's density of states at the Fermi level from 0.10 to 0.12 per eV per atom."]}, "run_times": {"this_property": ["r²SCAN+rVV10 single point with band energies, 5 runs (9 atoms, 200 k-points): from 11 s (bands at 112 k-points) to 33 s (bands at 770 k-points) on 16 vCPUs (Intel Xeon), summing to 1.9 min.", "BoltzTraP2, band interpolation and Boltzmann transport, 3 runs (9 atoms, 2 bands): from 2 s (112 irreducible k-points) to 3 s (770 irreducible k-points) on 4 vCPUs (AMD EPYC), summing to 7 s.", "Together these used 31 vCPU-minutes."]}}